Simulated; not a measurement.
{"formula": "TiPd3Au4", "space_group": "Immm", "property": "relaxed structure and formation energy", "method": {"name": "r²SCAN", "program": "dft", "known_error": "On alloys and other crystals with few anions or none in our tests, it missed measured formation enthalpies by 0.05 eV per atom and volumes by 1.5% on average. Its competing phases and elements may have used any of our builds. Put on one zero, their energies agreed within 0.13 meV per atom in nine of ten, but about one magnetic run in fifty ended in another state."}, "notes": ["A learned potential took the relaxation's first steps, and DFT finished it. No distortion of lower symmetry was looked for, except any that an order of spins or orbitals brings, so the crystal may be unstable against one.", "The values with spin–orbit coupling rest on a further run, with no atom moved. All the others leave it out.", "The hull is built from a list of measured and predicted phases of these elements, in the same method. Most of those were relaxed by a learned potential and then loosely by DFT, which in a few left the potential's cell as it was.", "In our tests the cohesive energies of 22 transition metals missed by 0.4 eV per atom on average, and a compound carries its elements' errors in proportion.", "The states at the Fermi level are averaged over about 0.1 eV.", "A label such as Pd1 counts that element's sites, in the structure's order.", "The formation energy is relative to ω-Ti (lower in r²SCAN than its usual form), fcc Pd (ferromagnetic in r²SCAN, unlike the real metal; the moments lower that metal by about 10 meV per Pd atom) and fcc Au.", "Our list of phases has no other structure of this formula, so none was compared."], "structure": {"cell": {"a": 3.888, "b": 4.054, "c": 16.431}, "sites": [["Ti", "2a", 0, 0, 0], ["Pd", "2c", 0.5, 0.5, 0], ["Pd", "4j", 0.5, 0, 0.1157], ["Au", "4i", 0, 0, 0.2541], ["Au", "4j", 0.5, 0, 0.3812]], "relaxed_in": "r²SCAN", "before_relaxation": {"source": "a guess, made by putting other elements into another crystal's structure, and relaxing or resizing it with learned potentials", "space_group": "Immm", "cell": {"a": 3.899, "b": 4.062, "c": 16.449}, "sites": [["Ti", "2a", 0, 0, 0], ["Pd", "2c", 0.5, 0.5, 0], ["Pd", "4j", 0.5, 0, 0.1156], ["Au", "4i", 0, 0, 0.2534], ["Au", "4j", 0.5, 0, 0.3815]]}}, "values": {"formation_energy_eV_per_atom": -0.348, "energy_above_hull_meV_per_atom": 0, "cohesive_energy_eV_per_atom": 4.18, "band_gap_eV": 0.0, "states_at_fermi_level_per_eV_per_atom": 0.37, "unenhanced_sommerfeld_coefficient_mJ_per_K2_per_mol_of_atoms": 0.87, "density_g_per_cm3": 14.81, "volume_Å3_per_atom": 16.19, "magnetic_order": "none", "formation_energy_with_spin_orbit_eV_per_atom": -0.357, "band_gap_with_spin_orbit_eV": 0.0, "states_at_fermi_level_with_spin_orbit_per_eV_per_atom": 0.39, "dimensions_of_bonding": 3, "is_polar": false, "nearest_neighbours_Å": {"Ti–Pd": 2.72, "Pd–Au": 2.75, "Au–Au": 2.81}, "neighbours": {"Ti": "8 Pd (4 at 2.72 and 4 at 2.81 Å) and 4 Au at 2.81 Å [cuboctahedron]", "Pd1": "4 Au at 2.75 Å, 4 Pd at 2.78 Å and 4 Ti at 2.81 Å [cuboctahedron]", "Pd2": "2 Ti at 2.72 Å, 2 Pd at 2.78 Å and 8 Au (4 at 2.81, 2 at 2.95 and 2 at 2.99 Å) [cuboctahedron]", "Au1": "8 Au (4 at 2.81, 2 at 2.85 and 2 at 3.01 Å) and 4 Pd (2 at 2.95 and 2 at 2.99 Å) [cuboctahedron]", "Au2": "6 Pd (2 at 2.75 and 4 at 2.81 Å), 2 Ti at 2.81 Å and 4 Au (2 at 2.85 and 2 at 3.01 Å) [cuboctahedron]"}, "shortest_distances_of_other_pairs_Å": {"Ti–Ti": 3.89}, "lowest_mixture_of_other_formulas": [{"formula": "TiPd4Au4", "space_group": "I4/mmm", "share_of_atoms": 0.562, "formation_energy_eV_per_atom": -0.354, "structure_is_by_analogy": true}, {"formula": "TiPd2Au4", "space_group": "C2/m", "share_of_atoms": 0.438, "formation_energy_eV_per_atom": -0.34, "structure_is_by_analogy": true}], "energy_above_that_mixture_meV_per_atom": 0}, "notes_on_the_results": {"notes": ["The relaxed crystal is itself among the listed phases, one built by analogy with a form of ZrPd₃Au₄.", "No lower state came from starting with parallel or opposed spins."]}, "run_times": {"relaxation_and_ground_state": ["The learned potential PET-MAD, first guess at the structure, which DFT may not use (8 atoms): 13 s on 4 vCPUs (AMD EPYC).", "r²SCAN single point, 10 runs (8 atoms): from 6 s (243 k-points, light settings) to 16 s (243 k-points, spin-polarised, light settings) on 4 vCPUs (AMD EPYC), summing to 1.9 min.", "r²SCAN single point, 4 runs (16 atoms, spin-polarised, light settings): from 13 s (160 k-points) to 24 s (200 k-points) on 16 vCPUs (AMD EPYC), summing to 75 s.", "r²SCAN relaxation (8 atoms, 320 k-points, 5 steps): 10 s on 16 vCPUs (AMD EPYC).", "r²SCAN single point with band energies (8 atoms, 392 k-points, bands at 282 k-points): 10 s on 16 vCPUs (AMD EPYC).", "r²SCAN single point with density of states (8 atoms, 144 k-points, 1,152-point k-mesh for the density of states): 24 s on 4 vCPUs (AMD EPYC).", "r²SCAN+SOC single point with density of states (8 atoms, 144 k-points, 1,152-point k-mesh for the density of states): 28 s on 16 vCPUs (AMD EPYC).", "Together these used 43 vCPU-minutes."]}}